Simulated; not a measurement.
{"material": "amorphous InPO₄ on GaN", "family": "amorphous insulators on GaN and silicon carbide", "design": {"channel": "GaN", "host": "P", "guest": "In", "share": 0.5, "nitrogen": 0}, "what": "one cell of amorphous InPO₄", "formula": "In19O76P19", "method": "Quenched from the melt with the learned potential PET-MAD, which also gave the vibrations, and relaxed with its cell in r²SCAN (our DFT code). The gap with vibrations is from one snapshot, so its difference from the gap at rest is noisy. A gap is at Γ. It passes over one filled level for every 20 anions, and up to as many empty ones that are spread over fewer than ten atoms. The optical permittivity is from r²SCAN in VASP.", "check_against_measurements": {"summary": "Barriers for holes were compared with 18 photoemission values from three groups, mostly of simple oxides on GaN. A change of insulator within one group's values was 0.63 eV off, against 1.03 eV for predicting no change, but among the metal oxides alone it was hardly better than predicting no change. Barriers for electrons failed the same check (1.6 eV off, no better than no change), and oxynitrides, the interface's own dipole and the other properties are unchecked.", "properties": {"barrier for holes": {"bar": "missed, with an error in a change of 0.63 eV, where 0.5 was allowed and predicting no change gives 1.03", "least_change_taken_as_resolved": "0.65 eV"}}, "failed": {"barrier for electrons": "an error in a change of 1.63 eV, against a bar of 0.50 and 1.60 for predicting no change"}}, "known_limit": "Against 12 measured cases on GaN and SiC, ten of this method's conduction edges were within about 0.8 eV, as often high as low. MgO's was about 3 eV too low, and that of an oxide of Al and Ti 1.5 eV too high. So a change in the barrier for electrons between insulators was no better than predicting none.", "caveats": ["By our own rule, a cell is partly crystallised if its cations' strongest Bragg peak is over half a perfect crystal's. Glassy ones have 0.15 to 0.4 of it, and some lie between.", "The hybrid's gaps of these glasses can miss those of real films by about 2 eV either way. Silica's is 9.9 eV against a measured 8.9 (Afanas'ev and Stesmans, 2000), and MgO's barriers on GaN are 2.3 eV for holes and 0.1 for electrons, against a measured 1.2 and 2.8 (Supardan and colleagues, 2019)."], "quench_ps": 14.4, "partly_crystallised": false, "density_g_cm3": 3.715, "optical_permittivity_zz": 2.571, "gap_ev": {"r2scan": 3.073, "hse06": 4.186, "dielectric_dependent_pbe0": 6.336, "dielectric_dependent_pbe0_with_vibrations": 6.055}, "cations": {"In": {"anions_around": 5.263, "median_bond_angstrom": 2.127}, "P": {"anions_around": 4.0, "median_bond_angstrom": 1.536}}, "largest_force_left_ev_angstrom": 0.046, "structure_from_learned_potential": {"lattice_angstrom": [[12.114, 0.0, 0.0], [0.0, 12.114, 0.0], [0.0, 0.0, 12.114]], "sites_fractional": [["O", 0.5717, 0.0769, 0.5091], ["O", 0.7995, 0.71, 0.2435], ["O", 0.769, 0.2878, 0.2287], ["In", 0.4844, 0.8683, 0.873], ["O", 0.5483, 0.3051, 0.9524], ["P", 0.4725, 0.7626, 0.4362], ["P", 0.0773, 0.3804, 0.6944], ["O", 0.6347, 0.5322, 0.287], ["O", 0.9137, 0.8708, 0.2755], ["O", 0.1618, 0.4675, 0.7368], ["O", 0.5565, 0.224, 0.6562], ["O", 0.1301, 0.2672, 0.7259], ["O", 0.8774, 0.1271, 0.1432], ["O", 0.4645, 0.7246, 0.5605], ["O", 0.1096, 0.1117, 0.0806], ["P", 0.6045, 0.5649, 0.4037], ["In", 0.5346, 0.1736, 0.8173], ["P", 0.3364, 0.0507, 0.8283], ["O", 0.891, 0.866, 0.7422], ["P", 0.4681, 0.3996, 0.9183], ["O", 0.6623, 0.4806, 0.0755], ["In", 0.0294, 0.7135, 0.902], ["In", 0.9455, 0.0323, 0.018], ["In", 0.938, 0.7738, 0.1368], ["O", 0.4406, 0.7418, 0.9754], ["O", 0.7391, 0.1898, 0.5538], ["O", 0.1748, 0.6002, 0.483], ["O", 0.5625, 0.9838, 0.987], ["In", 0.7943, 0.253, 0.4066], ["O", 0.0203, 0.6232, 0.0877], ["O", 0.0843, 0.8605, 0.8226], ["O", 0.7371, 0.1042, 0.2992], ["In", 0.3206, 0.4351, 0.6881], ["O", 0.9441, 0.6431, 0.7815], ["O", 0.0333, 0.8865, 0.0425], ["O", 0.4442, 0.6235, 0.1452], ["P", 0.3625, 0.0935, 0.3117], ["O", 0.1512, 0.7256, 0.2039], ["In", 0.1816, 0.4288, 0.4457], ["O", 0.3184, 0.3687, 0.5384], ["O", 0.7595, 0.4287, 0.6151], ["In", 0.2568, 0.8355, 0.3006], ["O", 0.9002, 0.5637, 0.5491], ["O", 0.208, 0.5384, 0.117], ["O", 0.7105, 0.5748, 0.4756], ["P", 0.0687, 0.1928, 0.3899], ["P", 0.4442, 0.7438, 0.1016], ["In", 0.6544, 0.6521, 0.1652], ["In", 0.4324, 0.3488, 0.4022], ["O", 0.6806, 0.095, 0.8566], ["O", 0.1803, 0.7087, 0.9965], ["O", 0.2429, 0.0469, 0.747], ["P", 0.9954, 0.9366, 0.7701], ["O", 0.7786, 0.9725, 0.9955], ["In", 0.6012, 0.0039, 0.3576], ["P", 0.8051, 0.4895, 0.5153], ["O", 0.5872, 0.2778, 0.4538], ["O", 0.8765, 0.7484, 0.9795], ["O", 0.9703, 0.0335, 0.849], ["O", 0.4296, 0.3724, 0.8024], ["O", 0.5444, 0.5079, 0.9048], ["O", 0.3458, 0.8172, 0.139], ["O", 0.3727, 0.7264, 0.3723], ["O", 0.065, 0.3869, 0.5684], ["P", 0.3719, 0.7131, 0.6541], ["In", 0.7798, 0.7559, 0.8439], ["O", 0.3661, 0.1645, 0.8739], ["O", 0.2624, 0.7505, 0.5988], ["O", 0.2806, 0.1327, 0.2061], ["O", 0.7509, 0.6705, 0.7015], ["O", 0.1405, 0.1488, 0.483], ["P", 0.6118, 0.191, 0.5468], ["O", 0.8367, 0.7784, 0.4477], ["In", 0.3575, 0.4724, 0.1718], ["O", 0.3606, 0.1896, 0.3891], ["P", 0.7666, 0.1636, 0.1884], ["O", 0.3999, 0.7927, 0.7432], ["O", 0.317, 0.961, 0.922], ["P", 0.1632, 0.0798, 0.1876], ["O", 0.9675, 0.3919, 0.7538], ["O", 0.6618, 0.8836, 0.8467], ["O", 0.4781, 0.358, 0.224], ["O", 0.104, 0.3045, 0.3475], ["O", 0.0894, 0.1052, 0.2894], ["P", 0.1448, 0.6437, 0.1083], ["O", 0.1537, 0.8038, 0.4315], ["O", 0.9476, 0.1793, 0.4142], ["In", 0.2045, 0.8834, 0.0243], ["O", 0.0312, 0.9855, 0.6591], ["P", 0.6744, 0.9898, 0.9282], ["O", 0.3098, 0.9914, 0.3606], ["O", 0.3747, 0.5954, 0.6902], ["O", 0.672, 0.1625, 0.104], ["O", 0.1823, 0.9539, 0.187], ["O", 0.06, 0.7349, 0.5989], ["P", 0.8133, 0.8136, 0.3305], ["In", 0.1271, 0.1213, 0.6473], ["P", 0.1551, 0.7169, 0.5214], ["In", 0.8445, 0.5109, 0.7431], ["O", 0.3813, 0.4236, 0.0021], ["In", 0.6087, 0.3203, 0.1326], ["O", 0.6728, 0.6522, 0.9759], ["O", 0.502, 0.8803, 0.4302], ["O", 0.831, 0.4178, 0.4168], ["O", 0.5144, 0.5016, 0.4569], ["O", 0.749, 0.4754, 0.8845], ["O", 0.5755, 0.6932, 0.3945], ["O", 0.7069, 0.8776, 0.3183], ["In", 0.8901, 0.7304, 0.6106], ["O", 0.5542, 0.7898, 0.1479], ["O", 0.4485, 0.0118, 0.7756], ["P", 0.6635, 0.5276, 0.9564], ["O", 0.4752, 0.0712, 0.2594], ["O", 0.304, 0.4438, 0.3278]]}, "structure_after_r2scan": {"lattice_angstrom": [[12.554, 0.146, 0.136], [0.146, 12.187, 0.08], [0.136, 0.08, 11.649]], "sites_fractional": [["O", 0.5813, 0.0751, 0.5158], ["O", 0.809, 0.7009, 0.2511], ["O", 0.7619, 0.2764, 0.2214], ["In", 0.448, 0.862, 0.8715], ["O", 0.5503, 0.302, 0.9538], ["P", 0.4721, 0.7601, 0.4537], ["P", 0.0863, 0.3579, 0.7203], ["O", 0.6418, 0.5254, 0.3126], ["O", 0.913, 0.8591, 0.2964], ["O", 0.1779, 0.4171, 0.7797], ["O", 0.5592, 0.2328, 0.6506], ["O", 0.1103, 0.2331, 0.7326], ["O", 0.8546, 0.1135, 0.1229], ["O", 0.4469, 0.7229, 0.5824], ["O", 0.176, 0.1174, 0.0409], ["P", 0.5989, 0.5534, 0.4312], ["In", 0.5276, 0.1757, 0.8114], ["P", 0.3368, 0.051, 0.7834], ["O", 0.8878, 0.8618, 0.7379], ["P", 0.4914, 0.4094, 0.9142], ["O", 0.6642, 0.4688, 0.0933], ["In", 0.0281, 0.7293, 0.8867], ["In", 0.8805, 0.9897, 0.0065], ["In", 0.9649, 0.7795, 0.1516], ["O", 0.4668, 0.7297, 0.9788], ["O", 0.7371, 0.194, 0.5483], ["O", 0.1577, 0.6075, 0.4749], ["O", 0.5202, 0.9788, 0.9831], ["In", 0.8026, 0.2491, 0.3982], ["O", 0.0452, 0.6446, 0.0594], ["O", 0.0659, 0.8941, 0.8264], ["O", 0.7372, 0.0941, 0.3031], ["In", 0.3227, 0.4166, 0.7007], ["O", 0.9856, 0.6296, 0.7653], ["O", 0.0176, 0.9261, 0.0722], ["O", 0.4709, 0.619, 0.161], ["P", 0.375, 0.0905, 0.3187], ["O", 0.1475, 0.7472, 0.1939], ["In", 0.1825, 0.4359, 0.4525], ["O", 0.3134, 0.3633, 0.5411], ["O", 0.7835, 0.4179, 0.6473], ["In", 0.2702, 0.8429, 0.2891], ["O", 0.8908, 0.5602, 0.5478], ["O", 0.242, 0.5874, 0.0872], ["O", 0.6917, 0.5518, 0.518], ["P", 0.0725, 0.2072, 0.3594], ["P", 0.4644, 0.7383, 0.1102], ["In", 0.6619, 0.6467, 0.1881], ["In", 0.4274, 0.3478, 0.4033], ["O", 0.6556, 0.0808, 0.8622], ["O", 0.1815, 0.7621, 0.9769], ["O", 0.2588, 0.0428, 0.6874], ["P", 0.9696, 0.9518, 0.7608], ["O", 0.7227, 0.9446, 0.0114], ["In", 0.6065, 0.9917, 0.3656], ["P", 0.8014, 0.4799, 0.5355], ["O", 0.5848, 0.2725, 0.4393], ["O", 0.8869, 0.7899, 0.9791], ["O", 0.9203, 0.038, 0.8417], ["O", 0.4573, 0.3867, 0.7929], ["O", 0.5809, 0.5015, 0.9005], ["O", 0.3657, 0.8058, 0.1449], ["O", 0.3805, 0.7341, 0.3801], ["O", 0.0809, 0.3901, 0.5922], ["P", 0.3428, 0.7046, 0.6609], ["In", 0.7613, 0.7641, 0.8697], ["O", 0.3598, 0.1694, 0.82], ["O", 0.2472, 0.7522, 0.5928], ["O", 0.3057, 0.1361, 0.2067], ["O", 0.7748, 0.659, 0.7377], ["O", 0.1387, 0.1451, 0.4484], ["P", 0.6143, 0.1926, 0.5391], ["O", 0.8182, 0.7682, 0.4653], ["In", 0.3623, 0.4893, 0.1696], ["O", 0.3701, 0.1848, 0.3998], ["P", 0.7538, 0.1521, 0.1848], ["O", 0.3542, 0.7739, 0.7642], ["O", 0.2995, 0.9743, 0.8873], ["P", 0.1968, 0.0919, 0.1653], ["O", 0.9825, 0.3819, 0.7854], ["O", 0.6306, 0.8719, 0.8459], ["O", 0.4715, 0.364, 0.2253], ["O", 0.0997, 0.3264, 0.346], ["O", 0.1053, 0.1468, 0.2403], ["P", 0.1634, 0.6811, 0.0831], ["O", 0.1588, 0.8102, 0.4143], ["O", 0.9551, 0.1859, 0.3762], ["In", 0.1595, 0.946, 0.9832], ["O", 0.0089, 0.0032, 0.6488], ["P", 0.6321, 0.9749, 0.9302], ["O", 0.3197, 0.9897, 0.365], ["O", 0.3347, 0.5851, 0.6847], ["O", 0.6545, 0.1529, 0.1105], ["O", 0.1999, 0.9665, 0.176], ["O", 0.0512, 0.7572, 0.5821], ["P", 0.8112, 0.8013, 0.3404], ["In", 0.1265, 0.1137, 0.6174], ["P", 0.1474, 0.726, 0.5096], ["In", 0.872, 0.5069, 0.7668], ["O", 0.405, 0.4471, 0.995], ["In", 0.6005, 0.3125, 0.1411], ["O", 0.6964, 0.6406, 0.9962], ["O", 0.5116, 0.8734, 0.4526], ["O", 0.8183, 0.4125, 0.4285], ["O", 0.5042, 0.4932, 0.4741], ["O", 0.7796, 0.4643, 0.9128], ["O", 0.5724, 0.6824, 0.4231], ["O", 0.7091, 0.8665, 0.3173], ["In", 0.895, 0.7195, 0.6198], ["O", 0.5684, 0.7859, 0.156], ["O", 0.4478, 0.0002, 0.752], ["P", 0.6859, 0.5165, 0.973], ["O", 0.4858, 0.0644, 0.2679], ["O", 0.3001, 0.4501, 0.3261]]}, "run_times": ["r²SCAN and HSE06 on the channel's crystal in our DFT code (4 atoms): 11 s on 16 vCPUs (Intel Xeon).", "melt, quench and vibrations of the glass with PET-MAD, 6 runs (114 atoms): 2,423 to 3,246 s each on 4 vCPUs (AMD EPYC).", "r²SCAN relaxation of the glass in our DFT code, 6 runs (114 atoms): 296 to 1,104 s each on 16 vCPUs (AMD EPYC, Intel Xeon).", "levels of the glass in our DFT code, once with HSE06 and twice with dielectric-dependent PBE0, 6 runs (114 atoms): 406 to 726 s each on 16 vCPUs (AMD EPYC, Intel Xeon).", "melt and quench of the insulator on the channel with PET-MAD, 10 runs (297 atoms): 1,198 to 2,196 s each on 16 vCPUs (AMD EPYC).", "r²SCAN relaxation of the stack in our DFT code, 10 runs (387 atoms): 437 to 771 s each on 16 vCPUs (AMD EPYC)."]}